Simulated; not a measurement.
{"formula": "InN", "space_group": "F-43m", "property": "phonon spectrum", "method": {"name": "harmonic phonons by finite displacements in r²SCAN", "program": "The DFT code for the forces and phonopy 4.13 for the interpolation, with our own scripts for the force constants and sums", "known_error": "In our tests on crystals that r²SCAN makes metals without moments, the entropy at 298 K was typically 2% from the measured one and at worst 13% too low (13 crystals), the highest optical frequency at Γ, without any longitudinal shift, typically 4% and at worst 14% (14), and the zone's boundary wasn't tested."}, "notes": ["The force constants are from frozen waves at 8 distinct wavevectors, on a superlattice that is at least 14 Å across.", "The electrons are smeared by 0.15 eV, which weakens any anomaly that comes from the Fermi surface.", "The sums over the modes are given whether or not the crystal survives to each temperature, and leave out anharmonicity, thermal expansion and the electrons' part.", "The k-points can move a metal's low modes far: in our tests a denser mesh raised one by half in one metal, and made a large imaginary one real in another.", "An instability that the Fermi surface causes between the calculated wavevectors could be missed, as could a weak one to a uniform strain.", "The Debye temperature is that of a Debye spectrum with the same mean frequency, and can lie far from the usual one, which rests on the sound waves.", "The dispersion's lines are in the reciprocal axes of the conventional cell, and run from Γ up to the wave that doubles the primitive cell. A point with * is interpolated, which is least sure for the lowest branches, and can make a real mode imaginary."], "caution": "Some of these results are doubtful; see the notes after them.", "structure": {"cell": {"a": 4.999}, "sites": [["In", "4a", 0, 0, 0], ["N", "4c", 0.25, 0.25, 0.25]], "relaxed_in": "r²SCAN", "starting_structure": "a calculated one from the Open Quantum Materials Database"}, "values": {"has_imaginary_modes": false, "highest_frequency_cm-1": 600, "optical_frequencies_at_gamma_cm-1": [459, 459, 459], "frequencies_at_zone_boundary_cm-1": {"L": [83, 83, 229, 485, 485, 580], "X": [119, 119, 232, 518, 518, 576]}, "dispersion_cm-1": {"(ζ, 0, 0)": {"ζ = 0": [0, 0, 0, 459, 459, 459], "ζ = 1/4*": [51, 51, 85, 473, 473, 520], "ζ = 1/2": [92, 92, 158, 494, 494, 590], "ζ = 3/4*": [114, 114, 211, 510, 510, 591], "ζ = 1": [119, 119, 232, 518, 518, 576]}, "(ζ, ζ, 0)": {"ζ = 0": [0, 0, 0, 459, 459, 459], "ζ = 1/4*": [42, 79, 126, 467, 487, 560], "ζ = 1/2": [88, 137, 192, 487, 530, 575], "ζ = 3/4*": [115, 150, 211, 511, 545, 564], "ζ = 1": [119, 119, 232, 518, 518, 576]}, "(ζ, ζ, ζ)": {"ζ = 0": [0, 0, 0, 459, 459, 459], "ζ = 1/8*": [33, 33, 86, 465, 465, 516], "ζ = 1/4": [62, 62, 161, 474, 474, 589], "ζ = 3/8*": [79, 79, 210, 481, 481, 595], "ζ = 1/2": [83, 83, 229, 485, 485, 580]}}, "density_of_states": {"bin_width_cm-1": 40, "percent_of_modes": [1, 4, 18, 13, 4, 10, 0, 0, 0, 0, 0, 3, 22, 9, 16]}, "mean_frequency_cm-1": 333, "mean_frequency_by_element_cm-1": {"In": 157, "N": 509}, "debye_temperature_of_the_mean_frequency_K": 639, "widest_gap_cm-1": 227, "branch_groups": [{"branches": 3, "range_cm-1": [0, 232], "kinetic_energy_percent": {"In": 95}}, {"branches": 3, "range_cm-1": [459, 600], "kinetic_energy_percent": {"N": 95}}], "zero_point_energy_meV_per_atom": 61.9, "vibrational_free_energy_meV_per_atom": {"50 K": 62, "100 K": 59, "200 K": 47, "298 K": 28, "600 K": -68, "1000 K": -252}, "vibrational_entropy_J_per_K_mol_atoms": {"50 K": 2.1, "100 K": 7.0, "200 K": 15.5, "298 K": 22.5, "600 K": 37.7, "1000 K": 49.9}, "isochoric_heat_capacity_J_per_K_mol_atoms": {"50 K": 4.6, "100 K": 9.4, "200 K": 15.6, "298 K": 19.4, "600 K": 23.3, "1000 K": 24.3}, "isochoric_specific_heat_at_298_K_J_per_g_K": 0.301, "mean_on_site_force_constant_N_per_m": {"In": 230, "N": 222}, "rms_displacement_along_one_axis_at_298_K_Å": {"In": 0.075, "N": 0.079}, "rms_displacement_along_one_axis_at_0_K_Å": {"In": 0.035, "N": 0.053}}, "measured": ["Measured on InN (P63mc): Debye temperature 660 K (calorimetric, fit over narrow temperature range, heat capacity Debye fit).", "Measured on InN (wurtzite, P63mc): Debye temperature 660 K (calorimetric, calorimetry).", "Measured on InN (P63mc): heat capacity 38.64 J/(mol K) (297 K, differential scanning calorimetry).", "Measured on InN (wurtzite, P63mc): heat capacity 41.2 J/(mol K) (300 K).", "Measured on InN (P63mc): heat capacity 41.7 J/(mol K) (298 K).", "Measured on InN (F-43m): highest zone-centre phonon 457 cm⁻¹ (film, Raman scattering).", "Measured on InN (hexagonal, P63mc): standard entropy 43.5 J/(mol K) (298 K).", "Measured on InN (P63mc): standard entropy 10.4 cal/(mol K) (298.15 K)."], "ground_state": {"method": "r²SCAN", "program": "dft", "energy_above_hull_meV_per_atom": 13, "magnetic_order": "none"}, "notes_on_the_results": {"notes": ["The zone's boundary is listed only where a wave doubles the cell. The softest mode there has 92% of its kinetic energy on In, and moves the atoms mostly across the wavevector. In moves furthest.", "It's calculated as a metal, without LO–TO splitting, so if the real crystal has a gap, the top of each band of modes may be too low.", "The remaining notes are on the crystal's structure and ground state.", "The crystal lies 13 meV per atom above another structure of this formula, a measured one (COD 1010169) in space group P6_3mc.", "The ground state's bands, in r²SCAN, touch or overlap only slightly, and that functional can close a real gap."]}, "run_times": {"this_property": ["r²SCAN single point (2 atoms, 20×20×20 k-mesh): 9 s on 4 vCPUs (AMD EPYC).", "r²SCAN single point, 15 runs: from 11 s (2 atoms, 20×20×20 k-mesh) to 54 s (8 atoms, 2,000 k-points) on 16 vCPUs, summing to 8.1 min.", "phonopy, phonon spectrum and thermal properties from given force constants (2 atoms): 2 s on 4 vCPUs (AMD EPYC).", "phonopy, phonon density of states from given force constants (2 atoms): 2 s on 4 vCPUs (AMD EPYC).", "phonopy, phonon dispersion from given force constants (2 atoms): 1 s on 4 vCPUs (AMD EPYC).", "Together these used 2.2 vCPU-hours."]}}